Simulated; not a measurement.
{"formula": "Nb3Mn8Si", "space_group": "P3m1", "property": "Bader charges", "method": {"name": "r²SCAN, with Bader's analysis of the density", "program": "our DFT code", "known_error": "In our tests on over 100 crystals, our DFT code's and VASP's mean charges of an element differed by 0.01 e in the median, and by about 0.3 e at most, in perchlorates, where our DFT code's match a calculation with all the electrons."}, "notes": ["Sites are numbered by element in the order of the structure's list, and are given only where an element's atoms differ by 0.05 e or more.", "A Bader charge is not an oxidation state: in a salt it's usually smaller, and in an alloy it also counts how the atoms share the space.", "Our own script averages the atoms' charges, and gives any maximum of the density on a bond between two like atoms of a non-metal or metalloid to those atoms.", "Electrons between the atoms, as in an electride, count as an atom's unless the density has a maximum there.", "The remaining notes are on the crystal's structure and ground state.", "r²SCAN can give a metal moments that are too large, or that the real one lacks, and can choose the wrong order."], "caution": "The crystal's structure or ground state is in some doubt; see the notes after the results.", "values": {"mean_charges_e": {"Nb": 0.77, "Mn": -0.22, "Si": -0.58}, "charges_of_unlike_sites_e": {"Mn1": -0.33, "Mn2": -0.11, "Mn3": -0.23, "Mn4": -0.19}, "mean_basin_volumes_Å3": {"Nb": 15.3, "Mn": 12.8, "Si": 17.2}}, "structure": {"cell": {"a": 4.924, "c": 7.883}, "sites": [["Nb", "1a", 0, 0, 0], ["Nb", "1a", 0, 0, 0.3704], ["Nb", "1b", "1/3", "2/3", 0.5158], ["Mn", "1c", "2/3", "1/3", 0.4266], ["Mn", "1c", "2/3", "1/3", 0.9322], ["Mn", "3d", 0.494, 0.506, 0.1792], ["Mn", "3d", 0.8375, 0.1625, 0.6861], ["Si", "1b", "1/3", "2/3", 0.8704]], "relaxed_in": "r²SCAN", "starting_structure": "a calculated one from the Materials Project"}, "ground_state": {"method": "r²SCAN", "program": "our DFT code", "energy_above_hull_meV_per_atom": 150, "magnetic_order": "antiferromagnetic"}, "notes_on_the_results": {"notes": ["The remaining notes are on the crystal's structure and ground state.", "A non-collinear magnetic order, of which none was calculated, is likely to be lower.", "In its magnetic order, a distortion strains the crystal by up to 1.0% and shifts atoms by up to 0.09 Å, which is averaged out in the structure that is given."]}, "run_times": {"this_property": ["Our DFT code, r²SCAN single point with Bader charges (24 atoms, 288 k-points, spin-polarised): 2.3 min on 16 vCPUs (AMD EPYC)."]}}